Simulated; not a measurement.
{"step": "ZrF* → Zr* + F*", "face": "D0₂₃-ZrAl₃(110)", "about": "Part of a network of reactions for the thermal atomic layer deposition of ZrAl3 on itself. The slab was cut from the crystal at rev-vdW-DF2's lattice (a = 4.007, c = 17.296 Å), and is 8.6 Å thick, with its lowest 57% of atoms held and Al outermost. In rev-vdW-DF2 it had the lowest surface energy of 26 endings of 5 low-index faces that aren't polar, each in its smallest cell, at chemical potentials midway between those of the film's equilibria with its two neighbouring solids. In rev-vdW-DF2's tests of this slab with Cl, CO and an adatom, a finer k-mesh than the energies' moved an energy of adsorption by up to 0.03 eV (1.9%), a wider cell (where the site was the same) by 0.01 eV (0.7%), and more held layers by 0.05 eV (3.6%), where the percentages are of those energies' mean size. The film is taken to be this form of the crystal, though it may grow in another, or be amorphous.", "method": "Plane-wave PAW DFT in our DFT code. rev-vdW-DF2 made the structures and vibrations, from starts that learned potentials proposed, and r²SCAN+rVV10, optB88-vdW and RPBE are single points on those structures. optB88-vdW is close kin to rev-vdW-DF2, so their agreement shows little, and RPBE has no dispersion, so it binds large fragments too weakly. A star marks what is adsorbed. Each fragment is alone in its cell on a clean face, where a film that grows is crowded and rough. Energies are electronic, with no zero-point energy unless they say so. The slab is Al66Zr18, with its lowest 48 atoms held, in a cell of 1.47 nm² by 22.5 Å, with a dipole correction. Its k-mesh is 2×2 shifted for structures and 3×3 shifted for energies, which are extrapolated from a Gaussian smearing of 0.2 eV. Each energy had a search for lower electronic states. rev-vdW-DF2's also tested for a magnet, and the other methods have spin only where it found one. Wavenumbers are with the slab held still, so by the reduced mass the stretch of a bond to one of its atoms is too low, by up to about half where that atom is much the lighter. Reactants and products are each at their lowest found, and apart, from runs that aren't among those timed here. Atoms count as bonded within 1.22 times the sum of their covalent radii plus 0.1 Å, and hollows of different stacking aren't told apart.", "search": "The learned potential PET-MAD began 18 scans and 40 guesses with the bonds half made, and refined the lowest, which it also tried at 24 other places. Another learned potential climbed from 32 copies of the lowest tops. DFT tried 4 of the lowest paths, and a lower one may exist. Moves between sites and conformers are taken to be faster than the step. One calculator jumped between all these structures, which is the likely cause of any warning on its trajectory's energy.", "known_errors": ["Against 15 barriers of small molecules on Ru, Rh, Ir and NiAl, derived from measurements (three are those of functionals that match molecular beams, one of them RPBE), the mean absolute error was 0.41 eV (46% of the mean size) in rev-vdW-DF2, 0.50 (55%) in r²SCAN+rVV10, 0.35 (39%) in optB88-vdW and 0.16 (18%) in RPBE. On average rev-vdW-DF2 put the 7 from the gas 0.56 eV (77%) too low, the 5 splittings on the surface 0.29 eV (31%) too low and the 3 recombinations 0.28 eV (22%) too high. In rev-vdW-DF2, 29 differences between them of over 0.2 eV (0.87 on average) were 58% off, and 86% had the right sign. So rev-vdW-DF2 missed our pass mark (0.2 eV and 25%, with differences under 50% off and 85% right in sign). RPBE met it. Trends between faces are barely tested. No measured case had a halogen, a precursor or a large ligand, or was on Mo or a silicide.", "In all 26 whole reactions that were checked against tabulated enthalpies (of metal halides, carbonyls and RuO₄), all four methods put the way from the gaseous precursor to the film too far uphill, by a mean 1.6 to 1.9 eV a molecule (47% to 57% of the mean size). Their spread doesn't show this error, and how it's shared among the steps is unknown.", "A random 162 steps were searched again on PET-MAD alone, about three times as hard and from another seed. In rev-vdW-DF2 its top was over 0.1 eV lower (about 14% of a typical barrier) in 24, and that much higher in 11. Only 10 of the lower ones were converged saddles that lead to the products, and those were at most 0.5 eV lower.", "As a test of the program alone, VASP made r²SCAN+rVV10 single points on the same structures for 1099 steps of smaller fragments without spin. Its barriers differed from our DFT code's by a mean 0.004 eV (0.6% of their mean size), and by at most 0.03."], "outcome": "The top is a saddle that was converged on DFT's forces, with a negative curvature along its mode. DFT relaxations from its two sides gave the structures before and after it. Those could stop at 0.05 eV/Å, so either may be a shelf and no true minimum.", "top_above_the_reactants_eV": {"rev-vdW-DF2": 1.42, "r²SCAN+rVV10": 1.47, "optB88-vdW": 1.38, "RPBE": 1.51, "range": "0.13 eV, 9% of their mean size (0.09 eV without RPBE)"}, "reaction_energy_eV": {"rev-vdW-DF2": 0.7, "r²SCAN+rVV10": 0.66, "optB88-vdW": 0.7, "RPBE": 0.84, "range": "0.18 eV, 25% of their mean size (0.04 eV without RPBE)", "signs": "agree"}, "rates": {"about": "By transition-state theory, at kT/h over the highest in free energy of the top and the two sides, with no tunnelling, diffusion or count of equivalent paths. Where two fragments meet, a constant is per site, and is to be multiplied by both coverages. The adsorbate's atoms vibrate harmonically on a rigid slab, with imaginary modes and those under 50 cm⁻¹ raised to that, which understates the entropy of what is loosely bound.", "°C": [200, 300, 400], "forward": {"rev-vdW-DF2_zero_point_change_to_the_top_eV": -0.01, "rev-vdW-DF2_prefactor_over_the_top_at_300_°C_per_s": "1.3e+12", "log10_rate_constant_per_s": {"rev-vdW-DF2": [-2.9, -0.3, 1.6], "r²SCAN+rVV10": [-3.5, -0.7, 1.2], "optB88-vdW": [-2.5, 0.0, 1.8], "RPBE": [-3.9, -1.1, 0.9], "range": [1.4, 1.1, 0.9], "range_without_RPBE": [1.0, 0.7, 0.6]}}, "backward": {"rev-vdW-DF2_zero_point_change_to_the_top_eV": -0.01, "rev-vdW-DF2_prefactor_over_the_top_at_300_°C_per_s": "7.4e+12", "log10_rate_constant_per_s": {"rev-vdW-DF2": [5.3, 6.6, 7.6], "r²SCAN+rVV10": [4.3, 5.8, 6.9], "optB88-vdW": [5.7, 7.0, 7.9], "RPBE": [5.8, 7.1, 7.9], "range": [1.5, 1.3, 1.0], "range_without_RPBE": [1.4, 1.2, 1.0]}}}, "in_rev-vdW-DF2": {"apart": {"ZrF*": "Zr to 5 Al", "Zr*": "Zr to 5 Al and 2 Zr", "F*": "F to 2 Al"}, "along_the_path": {"before": {"eV_against_the_top_on_the_structures_mesh": -0.78, "parting_Zr1–F2_Å": 2.13, "bonded": "Zr to 5 Al and 2 Zr; F to 1 Al"}, "top": {"eV_against_the_top_on_the_structures_mesh": 0.0, "parting_Zr1–F2_Å": 4.03, "bonded": "Zr to 5 Al and 1 Zr; F to 1 Al"}, "after": {"eV_against_the_top_on_the_structures_mesh": -0.17, "parting_Zr1–F2_Å": 4.41, "bonded": "Zr to 5 Al and 1 Zr; F to 2 Al and 1 Zr"}}, "at_the_top": {"bonds_to_the_slab_Å": {"Zr1–Al(s)": [2.68, 2.81, 2.81, 2.83, 2.86], "Zr1–Zr(s)": [3.78], "F2–Al(s)": [1.74]}, "bader_charge_e": -0.36, "bader_charges_e": {"Zr1": 0.57, "F2": -0.93}, "work_function_eV": {"clean": 4.21, "with_it": 3.96}, "d_band_centre_of_the_bonded_atoms_when_clean_eV": 1.24, "largest_move_of_a_slab_atom_Å": 0.42, "wavenumbers_cm-1": "56i 85 113 154 175 494", "structure_Å": "Zr1 0.00 0.00 1.14; F2 -0.94 3.91 1.44; Zr(s) -2.06 -1.81 -1.46; Al(s) -0.01 0.12 -1.53; Al(s) -2.53 0.63 0.11; Al(s) -0.58 2.64 0.31; Al(s) 0.53 -2.42 -0.20; Al(s) 2.50 -0.35 -0.19"}}, "run_times": ["a search for a fragment's poses with the learned potential PET-MAD (86 atoms): 99 s on 16 vCPUs (AMD EPYC).", "a search for a step's saddles with the learned potential PET-MAD (86 atoms): 709 s on 16 vCPUs (Intel Xeon).", "rev-vdW-DF2 search for a saddle and its ends in our DFT code, with the learned potential PET-MAD choosing the steps, 2 runs (86 atoms): 447 to 496 s each on 16 vCPUs (AMD EPYC, Intel Xeon).", "rev-vdW-DF2 relaxation of a slab in our DFT code (84 atoms): 34 s on 16 vCPUs (Intel Xeon).", "rev-vdW-DF2 single point on a slab in our DFT code, with a search for lower electronic states, 3 runs (84 to 86 atoms): 20 to 526 s each on 16 vCPUs (AMD EPYC, Intel Xeon).", "r²SCAN+rVV10 single point on a slab in our DFT code, with a search for lower electronic states, 2 runs (84 to 86 atoms): 74 to 199 s each on 16 vCPUs (AMD EPYC, Intel Xeon).", "optB88-vdW single point on a slab in our DFT code, with a search for lower electronic states, 2 runs (84 to 86 atoms): 57 to 95 s each on 16 vCPUs (Intel Xeon).", "RPBE single point on a slab in our DFT code, with a search for lower electronic states, 2 runs (84 to 86 atoms): 25 to 75 s each on 16 vCPUs (AMD EPYC, Intel Xeon).", "searches for saddles and their ends with a learned potential, and not DFT (86 atoms): 15 s on one shared H100.", "rev-vdW-DF2 force constants of an adsorbate by finite differences in our DFT code (86 atoms): 140 s on 16 vCPUs (AMD EPYC)."]}